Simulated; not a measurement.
{"film": "amorphous In–Ga oxide (In:Ga = 3:1)", "defect": "an added water molecule", "method": "Plane-wave PAW DFT in our DFT code, at the one k-point (¼, ¼, ¼) and at the film's own fixed lattice. r²SCAN found the structures, with the middle of a smooth cutoff at 330 eV in the searches and then at 540 eV. HSE06, DD-PBE0 and HISS are single points at those structures, at 510 eV. DD-PBE0 has 1/ε∞ = 0.255 of exact exchange, by the film's calculated ε∞, and HISS is a double range-separated hybrid. An even number of electrons was relaxed without spin, and then tested for a lower magnetic state in r²SCAN, but not in the hybrids. \"HSE06, relaxed\" is no single point, but has each structure converged again in HSE06. At each charge DFT relaxed starting structures about the site. Where a first round of those gave a form of the wanted sort, with an even number of electrons, a learned potential proposed more. The lowest form of that sort was taken, which needn't be the lowest in the cell. Where hops were searched, it then settled, step by step, into any lower minimum that it reaches with its charge kept, either over less than 0.2 eV or, if that minimum is no hop away, by a way no higher than its lowest hop. The film wasn't annealed about it. Only the neutral molecule was searched, whole or split into two hydroxyls. For those, each H in turn was also tried on every O within 6 Å of the chosen one, so they needn't be neighbours. The first starts lay within about 3.5 Å of the chosen O, and were followed wherever they relaxed to. No dispersion correction was added, which would lower a molecule's energy in the film. Its turning and rattling are treated as harmonic vibrations, which is crude in a wide void. A formation energy counts from the free molecule at rest. A site that has no such form, as one that traps nothing, has no value. Two sites that lead to one form count once. Each quantity is over the sites that have it in all the methods shown, if there are at least four, and a method that lacks over a fifth of its sites isn't shown. Any groups are by the metals about the defect's anion, or for a level or a filling about the O that was taken out.", "film's_making": "The film is modelled by 8 cubic, periodic and stoichiometric cells of 180 atoms, with no surface and no hydrogen of their own. A learned potential cooled each from a melt, at 10 K/ps from 1,900 to 700 K, at no pressure. r²SCAN relaxed the cells to zero pressure, though a cube keeps a shear stress of about 1 GPa, and aged them: it put a vacancy (neutral, and +2) or a proton at each O, or a hydride beside each metal atom, relaxed, undid that and relaxed again, and kept any form that was over 0.04 eV lower with no O–O or metal–metal bond. A wider search can still find lower ones. A sputtered or ALD film isn't made so, and its structure may differ.", "known_errors": {"levels": "At 30 sites of ten such defects in three compositions, r²SCAN's search was repeated with up to twice the starts and other random shakes. Of their 55 forms, 51 kept their energy within 0.05 eV. The other four differed by 0.3 to 0.5 eV (20 to 35% of r²SCAN's mean gap), two each way, so a search can miss a lower form. In cells four times as large, relaxed again in r²SCAN at the lower cutoff and with no new search, 55 formation energies moved by 0.13 eV, and 39 levels by 0.12 (root mean squares; both about 9% of that gap). Those of charged added O, of two holes and of two trapped electrons moved by up to 0.5. At the same structures, 16 r²SCAN levels differed in VASP by 0.04 eV, and 47 formation energies by 0.08 (root mean squares; 3 and 6% of that gap)."}, "lab_check": {"levels": "No energy or level of this defect in an amorphous film was compared with a measurement, so those and their trends with composition are unchecked. In crystals, the enthalpies of making Zn(OH)₂, GaOOH and In(OH)₃ from their metals' oxides and water vapour were compared with measured ones, at 298 K and with r²SCAN's harmonic modes. HSE06's were 20% off (0.14 eV for each H₂O; a root mean square), within our bar of 0.2 eV, DD-PBE0's 19%, HISS's 18% and r²SCAN's 6%. HSE06's changes between metals were off by 97% of the measured changes (0.2 eV), which misses our bar of 50%, mostly as it binds GaOOH's water too weakly. The other hybrids' were about as far off, and r²SCAN's by 25%."}, "density_g/cm³": 6.51, "sites": "8 in 8 cells, each an O that was chosen beside its cell's widest void", "of_which_are_in_a_lower_form_of_their_cell,_to_which_the_defect_led,_and_needn't_be_typical": 2, "mean_gap_eV": {"r²SCAN": 1.31, "HSE06": 2.29, "DD-PBE0": 3.03, "HISS": 3.23, "HSE06, relaxed": 2.34}, "the formation energy at charge 0, as two hydroxyls, in eV": {"sites": 8, "mean": {"r²SCAN": -1.15, "HSE06": -0.86, "DD-PBE0": -0.89, "HISS": -1.08, "HSE06, relaxed": -0.87}, "standard_deviation": {"r²SCAN": 0.39, "HSE06": 0.31, "DD-PBE0": 0.31, "HISS": 0.36, "HSE06, relaxed": 0.31}, "least": {"r²SCAN": -1.99, "HSE06": -1.44, "DD-PBE0": -1.47, "HISS": -1.5, "HSE06, relaxed": -1.47}, "most": {"r²SCAN": -0.72, "HSE06": -0.41, "DD-PBE0": -0.43, "HISS": -0.49, "HSE06, relaxed": -0.42}}, "the formation energy at charge 0, as a whole molecule, in eV": {"sites": 8, "mean": {"r²SCAN": -0.54, "HSE06": -0.22, "DD-PBE0": -0.24, "HISS": -0.35, "HSE06, relaxed": -0.22}, "standard_deviation": {"r²SCAN": 0.25, "HSE06": 0.24, "DD-PBE0": 0.24, "HISS": 0.25, "HSE06, relaxed": 0.24}, "least": {"r²SCAN": -1.1, "HSE06": -0.76, "DD-PBE0": -0.78, "HISS": -0.87, "HSE06, relaxed": -0.75}, "most": {"r²SCAN": -0.3, "HSE06": -0.01, "DD-PBE0": -0.03, "HISS": -0.13, "HSE06, relaxed": -0.01}}, "the energy of the lowest two hydroxyls over the lowest whole molecule's, in eV": {"sites": 8, "mean": {"r²SCAN": -0.61, "HSE06": -0.64, "DD-PBE0": -0.65, "HISS": -0.73, "HSE06, relaxed": -0.65}, "standard_deviation": {"r²SCAN": 0.43, "HSE06": 0.4, "DD-PBE0": 0.4, "HISS": 0.48, "HSE06, relaxed": 0.4}, "least": {"r²SCAN": -1.38, "HSE06": -1.21, "DD-PBE0": -1.21, "HISS": -1.32, "HSE06, relaxed": -1.22}, "most": {"r²SCAN": -0.09, "HSE06": -0.1, "DD-PBE0": -0.1, "HISS": -0.11, "HSE06, relaxed": -0.09}}}